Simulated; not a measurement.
{"material": "amorphous SiO₂/largely crystalline HfO₂ with an oxide layer of 75% Ga and 25% Ba", "family": "dipole layers between amorphous silica and largely crystalline hafnia", "design": {"dopant": "Ga", "codopant": "Ba", "share": 25}, "added_cations_1e14_per_cm2": {"Ba": 1.81, "Ga": 5.44}, "method": "Learned potentials made this structure. NEP89 quenched the two films, and PET-MAD relaxed them, and then, with every mass set to 25 u, melted the middle of the stack at 5000 K, held it at 3200 K for 4.5 ps, cooled it to 1400 K in 9 ps and then to 100 K, and relaxed it. r²SCAN at 500 eV (PAW, Γ point, dipole correction) then relaxed it for up to 12 steps, towards 0.12 eV/Å. Atoms tagged 0 stayed where the potentials put them, and those tagged 2 moved as one body. The undoped stacks' and crystalline oxides' values were calculated beforehand in the DFT code, with the same PAW files. A threshold shift is the vacuum step of a blank, which is the same stack with a layer of HfO₂, less this stack's.", "check_against_measurements": "This method missed its check: for six elements, differences between mean shifts were 0.32 V off, where 0.25 was allowed and predicting no change gives 0.44. That supports a large change's direction, and not its size. The other quantities are unchecked. No measured shift was compared for Ba. No measured shift was compared for Ga.", "limits": "There is no silicon channel, gate metal or fixed charge, and the layer was put at the interface by hand. The potentials have no explicit long-range electrostatics. PET-MAD's energies favour large dipoles more than r²SCAN's do, so it probably exaggerates differences between layers. The slab's free faces can set its gap. The melt's height is fixed by an assumed volume for each oxide, which the added thickness mostly repeats.", "note": "This is one small glass. Its step scatters from glass to glass by 0.6 to 1.2 V, depending on the layer, so only the mean of many is a prediction. A state's shares are as the DFT code divides it among the atoms, and another division would give other shares.", "zero_of_the_shifts": "The blank only adds HfO₂ to HfO₂, which should shift nothing, yet its vacuum step lies 0.26 ± 0.05 V from that of the stack with no layer, for an unknown cause. So the zero of these shifts is unsure by about that much, and those from the blank were mostly more negative than the measured ones.", "threshold_shift_of_all_cells_V": {"mean": -0.39, "standard_error": 0.079, "cells": 128, "mean_from_the_stack_with_no_layer": -0.126}, "r2SCAN": {"vacuum_step_hafnia_less_silica_eV": -1.24, "slab_gap_eV": 3.962, "highest_filled_state_shares": {"O": 0.93, "Si": 0.03, "Hf": 0.0, "Ba": 0.02, "Ga": 0.01}, "lowest_empty_state_shares": {"O": 0.58, "Si": 0.04, "Hf": 0.1, "Ba": 0.03, "Ga": 0.25}, "threshold_shift_V": -0.344, "largest_force_left_eV_per_angstrom": 0.116, "dopants": {"Ba": {"effective_coordination_number": 5.69, "oxygen_bond_angstrom": 2.707, "share_of_its_oxygens_on_Si": 0.46, "share_of_its_oxygens_on_Hf": 0.46}, "Ga": {"effective_coordination_number": 3.66, "oxygen_bond_angstrom": 1.828, "share_of_its_oxygens_on_Si": 0.29, "share_of_its_oxygens_on_Hf": 0.53}}, "Si_O_Si_bridges": 45, "oxygens_on_one_Si": 6, "O_O_bonds": 0}, "structure_from_the_learned_potentials": {"cell_angstrom": [10.5, 10.5, 29.0], "elements": "O O Si O O O O Si O O O Si O O O Si O Si Si O O O O O O O Si O Si Si O O O Si O O Si O Si O Si O O O O Si O O Si O Si O O O O Si O O Si O O Si Si O O Si Si O Si Si O O O Hf O Hf O Hf Hf Hf Hf Hf O O O O O Hf O O O O O O O Hf O Hf O Hf O Hf O O Hf O Hf O Hf O O O Hf O O O O Hf O O O O O Hf O Hf Hf O O O Hf O Hf O O O O Hf O Hf O O O O Ba Ga Ga O O Ga O Ga O O O O O Ba O O Ga Ga O", "tags": "0111011001111001111101001101100101010000011001100000110001111011000011011112221212222212111212112221222111221211112221221212112112111111222221211111111111111111111", "positions_angstrom": [[8.967, 6.445, 8.42], [0.153, 1.014, 14.56], [0.16, 3.915, 11.545], [4.969, 6.768, 10.014], [9.405, 0.626, 8.306], [8.884, 7.003, 12.73], [9.5, 4.576, 10.554], [9.169, 3.607, 6.551], [5.308, 5.463, 5.592], [5.736, 3.672, 13.224], [7.541, 9.1, 12.935], [7.536, 7.709, 12.132], [1.578, 9.102, 12.282], [7.286, 8.563, 8.183], [1.901, 3.538, 7.833], [9.546, 1.964, 13.806], [8.503, 0.228, 10.714], [2.018, 4.345, 9.236], [9.742, 10.384, 9.711], [2.74, 9.365, 9.8], [4.008, 9.13, 7.672], [3.605, 4.701, 9.363], [6.119, 5.39, 8.025], [0.86, 5.498, 9.093], [5.977, 0.581, 11.526], [7.525, 2.601, 11.422], [3.455, 10.267, 8.668], [8.108, 4.616, 13.075], [1.999, 10.031, 11.096], [6.698, 5.622, 6.473], [3.082, 10.198, 5.51], [0.638, 0.264, 10.429], [2.336, 0.606, 7.844], [7.548, 1.009, 11.747], [7.866, 4.524, 6.126], [10.213, 2.628, 12.441], [9.377, 0.523, 6.679], [7.292, 7.122, 6.117], [1.704, 3.716, 6.23], [3.676, 7.601, 5.377], [1.979, 0.696, 6.249], [8.327, 0.99, 13.235], [6.086, 7.014, 12.5], [3.804, 6.419, 7.557], [4.608, 0.813, 9.191], [4.208, 3.685, 12.531], [6.476, 4.931, 11.027], [8.884, 2.026, 6.226], [8.414, 7.812, 9.094], [9.402, 3.874, 8.136], [4.685, 5.792, 8.748], [0.396, 0.261, 6.101], [1.494, 3.618, 10.635], [3.001, 3.357, 13.508], [2.661, 4.949, 5.667], [9.754, 5.168, 9.041], [0.123, 4.007, 5.868], [0.26, 5.093, 12.69], [6.985, 3.901, 12.171], [4.1, 5.284, 12.1], [7.685, 7.631, 10.54], [7.172, 8.71, 6.55], [9.361, 5.587, 13.358], [4.457, 2.748, 11.217], [8.358, 9.813, 6.18], [4.127, 9.036, 6.056], [3.829, 6.07, 5.974], [2.122, 2.226, 5.673], [5.342, 6.038, 11.401], [4.577, 1.16, 10.857], [5.762, 9.239, 5.884], [9.684, 8.781, 9.374], [2.156, 4.055, 18.283], [7.438, 3.092, 18.415], [1.303, 1.395, 17.67], [3.896, 9.408, 22.088], [0.394, 5.527, 23.568], [2.143, 1.572, 23.192], [3.908, 8.36, 18.337], [7.391, 4.164, 22.098], [5.72, 5.912, 19.536], [2.144, 6.824, 23.196], [9.134, 5.574, 21.617], [7.396, 7.972, 23.623], [9.132, 0.323, 21.605], [0.394, 7.97, 23.619], [3.946, 9.705, 19.977], [0.393, 4.161, 22.094], [7.268, 9.682, 19.711], [9.088, 1.969, 18.023], [9.295, 4.424, 17.697], [5.646, 8.294, 21.808], [3.841, 8.428, 16.122], [2.142, 5.573, 21.613], [3.925, 6.948, 19.831], [0.28, 8.433, 18.102], [7.391, 2.719, 23.621], [7.393, 9.41, 22.089], [9.14, 3.048, 21.805], [9.199, 5.855, 19.444], [9.143, 8.294, 21.804], [0.392, 9.409, 22.09], [7.388, 0.277, 23.563], [3.978, 3.898, 16.217], [7.488, 8.362, 18.022], [9.163, 9.696, 17.918], [9.139, 1.573, 23.191], [5.642, 3.047, 21.807], [2.039, 0.463, 19.461], [5.645, 5.576, 21.615], [0.284, 4.448, 19.968], [5.248, 9.934, 17.732], [0.373, 3.041, 18.44], [8.927, 2.939, 14.934], [3.895, 0.274, 23.562], [2.145, 3.044, 21.802], [0.394, 2.717, 23.614], [9.099, 0.514, 19.496], [5.641, 0.324, 21.603], [3.894, 7.968, 23.619], [7.476, 6.971, 19.702], [2.144, 8.294, 21.804], [0.496, 6.92, 19.511], [5.645, 6.823, 23.201], [3.08, 0.945, 15.593], [4.155, 3.346, 18.086], [5.641, 1.57, 23.192], [3.198, 0.599, 11.508], [4.068, 4.442, 19.889], [0.385, 0.276, 23.561], [5.554, 0.585, 19.411], [7.55, 4.426, 19.931], [2.224, 5.71, 19.477], [3.7, 1.662, 19.264], [0.748, 8.23, 16.139], [0.288, 9.668, 19.926], [7.39, 5.527, 23.579], [9.142, 6.824, 23.2], [3.89, 2.716, 23.621], [3.894, 4.16, 22.095], [2.14, 0.321, 21.609], [5.676, 7.28, 17.953], [3.893, 5.526, 23.57], [5.897, 4.59, 17.97], [10.341, 8.992, 13.891], [9.786, 4.244, 15.858], [2.592, 4.223, 15.075], [2.512, 6.809, 17.765], [2.138, 9.416, 18.176], [1.424, 1.481, 15.824], [9.587, 5.786, 14.938], [6.852, 9.429, 14.602], [2.768, 6.024, 14.856], [0.37, 1.716, 19.934], [9.103, 7.157, 17.85], [1.02, 3.45, 15.855], [5.792, 2.049, 17.905], [5.484, 5.977, 15.519], [5.603, 0.114, 14.733], [7.341, 1.698, 19.85], [2.316, 7.352, 15.953], [4.343, 10.252, 15.965], [7.32, 8.344, 15.934]]}, "structure_after_r2SCAN": {"cell_angstrom": [10.5, 10.5, 29.0], "elements": "O O Si O O O O Si O O O Si O O O Si O Si Si O O O O O O O Si O Si Si O O O Si O O Si O Si O Si O O O O Si O O Si O Si O O O O Si O O Si O O Si Si O O Si Si O Si Si O O O Hf O Hf O Hf Hf Hf Hf Hf O O O O O Hf O O O O O O O Hf O Hf O Hf O Hf O O Hf O Hf O Hf O O O Hf O O O O Hf O O O O O Hf O Hf Hf O O O Hf O Hf O O O O Hf O Hf O O O O Ba Ga Ga O O Ga O Ga O O O O O Ba O O Ga Ga O", "tags": "0111011001111001111101001101100101010000011001100000110001111011000011011112221212222212111212112221222111221211112221221212112112111111222221211111111111111111111", "positions_angstrom": [[8.967, 6.445, 8.42], [0.307, 1.048, 14.477], [0.174, 3.909, 11.506], [4.99, 6.776, 9.999], [9.405, 0.626, 8.306], [8.893, 7.056, 12.664], [9.492, 4.569, 10.546], [9.169, 3.607, 6.551], [5.308, 5.463, 5.592], [5.746, 3.676, 13.197], [7.552, 9.196, 12.742], [7.54, 7.754, 12.072], [1.65, 9.089, 12.285], [7.286, 8.563, 8.183], [1.901, 3.538, 7.833], [9.656, 1.965, 13.768], [8.549, 0.268, 10.714], [2.023, 4.352, 9.226], [9.766, 10.389, 9.708], [2.756, 9.363, 9.801], [4.008, 9.13, 7.672], [3.605, 4.708, 9.356], [6.119, 5.39, 8.025], [0.86, 5.498, 9.093], [6.006, 0.598, 11.502], [7.59, 2.588, 11.508], [3.455, 10.267, 8.668], [8.09, 4.683, 13.088], [2.029, 10.032, 11.098], [6.698, 5.622, 6.473], [3.082, 10.198, 5.51], [0.664, 0.25, 10.427], [2.336, 0.606, 7.844], [7.578, 0.982, 11.767], [7.866, 4.524, 6.126], [10.24, 2.607, 12.375], [9.377, 0.523, 6.679], [7.292, 7.122, 6.117], [1.704, 3.716, 6.23], [3.676, 7.601, 5.377], [1.979, 0.696, 6.249], [8.404, 0.948, 13.284], [6.122, 7.02, 12.479], [3.804, 6.419, 7.557], [4.608, 0.813, 9.191], [4.236, 3.688, 12.474], [6.509, 4.918, 11.006], [8.884, 2.026, 6.226], [8.414, 7.812, 9.094], [9.402, 3.874, 8.136], [4.685, 5.792, 8.748], [0.396, 0.261, 6.101], [1.504, 3.606, 10.609], [3.003, 3.376, 13.427], [2.661, 4.949, 5.667], [9.754, 5.168, 9.041], [0.123, 4.007, 5.868], [0.262, 5.096, 12.638], [7.007, 3.909, 12.175], [4.136, 5.284, 12.051], [7.653, 7.586, 10.494], [7.172, 8.71, 6.55], [9.373, 5.64, 13.283], [4.483, 2.754, 11.165], [8.358, 9.813, 6.18], [4.127, 9.036, 6.056], [3.829, 6.07, 5.974], [2.122, 2.226, 5.673], [5.382, 6.039, 11.375], [4.601, 1.163, 10.841], [5.762, 9.239, 5.884], [9.677, 8.782, 9.398], [2.57, 4.186, 18.046], [7.833, 3.249, 18.173], [1.658, 1.491, 17.449], [4.316, 9.571, 21.817], [0.815, 5.69, 23.297], [2.563, 1.734, 22.92], [4.333, 8.5, 18.077], [7.812, 4.327, 21.827], [6.144, 6.066, 19.261], [2.564, 6.987, 22.925], [9.554, 5.737, 21.345], [7.816, 8.135, 23.351], [9.552, 0.486, 21.334], [0.814, 8.133, 23.347], [4.373, 9.857, 19.71], [0.814, 4.324, 21.822], [7.672, 9.847, 19.439], [9.496, 2.14, 17.772], [9.632, 4.595, 17.523], [6.067, 8.457, 21.536], [4.23, 8.58, 15.832], [2.563, 5.736, 21.341], [4.351, 7.106, 19.578], [0.677, 8.607, 17.881], [7.812, 2.882, 23.349], [7.814, 9.573, 21.817], [9.56, 3.211, 21.533], [9.605, 6.021, 19.19], [9.563, 8.457, 21.533], [0.813, 9.572, 21.818], [7.808, 0.44, 23.291], [4.29, 4.059, 15.972], [7.9, 8.548, 17.774], [9.583, 9.881, 17.671], [9.56, 1.736, 22.919], [6.062, 3.21, 21.535], [2.456, 0.611, 19.2], [6.065, 5.739, 21.343], [0.698, 4.617, 19.703], [5.627, 10.091, 17.459], [0.782, 3.205, 18.188], [9.092, 3.003, 14.863], [4.315, 0.437, 23.29], [2.566, 3.207, 21.53], [0.814, 2.88, 23.342], [9.523, 0.7, 19.236], [6.061, 0.487, 21.331], [4.314, 8.132, 23.347], [7.884, 7.14, 19.446], [2.564, 8.457, 21.533], [0.932, 7.069, 19.224], [6.066, 6.986, 22.93], [3.361, 1.114, 15.382], [4.569, 3.487, 17.825], [6.062, 1.733, 22.92], [3.23, 0.601, 11.505], [4.496, 4.596, 19.613], [0.806, 0.439, 23.29], [5.96, 0.738, 19.144], [7.925, 4.599, 19.676], [2.652, 5.858, 19.206], [4.104, 1.813, 18.997], [1.135, 8.382, 15.937], [0.706, 9.832, 19.666], [7.811, 5.69, 23.307], [9.563, 6.987, 22.929], [4.311, 2.879, 23.349], [4.314, 4.324, 21.824], [2.561, 0.484, 21.337], [6.107, 7.439, 17.668], [4.314, 5.689, 23.299], [6.3, 4.739, 17.677], [10.391, 8.968, 13.875], [10.014, 4.335, 15.696], [2.801, 4.359, 14.963], [3.005, 6.912, 17.482], [2.56, 9.542, 17.931], [1.68, 1.553, 15.603], [9.648, 5.884, 14.847], [7.197, 9.822, 14.454], [2.982, 6.132, 14.631], [0.789, 1.887, 19.693], [9.509, 7.336, 17.604], [1.235, 3.556, 15.758], [6.202, 2.194, 17.649], [5.778, 6.098, 15.282], [5.886, 0.436, 14.562], [7.755, 1.858, 19.597], [2.694, 7.518, 15.705], [4.634, 10.43, 15.734], [7.805, 8.7, 15.691]]}, "run_times": ["melt and quench of 2 cells with the learned potential PET-MAD, 64 runs (163 atoms): 2,168 to 7,586 s each on 4 vCPUs (AMD EPYC, Intel Xeon).", "r²SCAN relaxation, 128 runs (163 atoms): 116 to 710 s each on 16 vCPUs (AMD EPYC, Intel Xeon).", "HSE06 single point, 4 runs (163 atoms): 454 to 679 s each on 16 vCPUs (AMD EPYC)."]}